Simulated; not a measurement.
{"material": "amorphous Ge₄₄As₂₀Te₃₆", "nominal_atomic_percent": {"As": 20.0, "Ge": 44.0, "Te": 36.0}, "how_its_cells_were_made": "A learned potential (a NEP) cooled 6 melts of about 100 atoms (starting temperature 1200 K) at 0.7 K/ps, under 0.3 GPa, and another, PET-MAD, annealed them. VASP, in r²SCAN+rVV10 without spin, then relaxed each glass's atoms and volume at 0 K. The melts were cooled under a load, which was chosen to bring six trial glasses near their measured densities. So fast a quench leaves more disorder than a real glass has, and the composition may really crystallise or unmix.", "cell": "Number 5 of 6. One cell's values scatter about the glass's.", "atoms_in_the_cell": {"As": 20, "Ge": 44, "Te": 36}, "structure": {"method": "A learned potential's quench, last relaxed in r²SCAN+rVV10 by our DFT code.", "cubic_cell_side_angstrom": 14.177, "positions_angstrom": {"As": [[4.69, 8.61, 12.79], [7.46, 5.54, 2.3], [0.53, 4.02, 4.83], [6.77, 1.64, 12.23], [14.1, 0.34, 3.36], [12.88, 2.19, 4.48], [11.2, 1.37, 10.58], [1.18, 3.95, 7.28], [8.49, 8.79, 8.17], [4.18, 6.47, 13.92], [6.44, 6.69, 5.88], [9.91, 2.16, 3.12], [1.96, 7.07, 0.54], [5.2, 8.23, 10.37], [7.08, 4.04, 12.86], [2.79, 11.03, 13.62], [8.56, 0.41, 13.53], [0.31, 10.17, 3.82], [0.84, 3.82, 10.22], [13.81, 9.64, 1.55]], "Ge": [[4.7, 11.77, 5.17], [3.36, 0.39, 8.46], [8.2, 1.58, 1.47], [1.15, 10.12, 12.03], [7.47, 9.09, 10.36], [6.84, 3.57, 1.05], [12.04, 11.88, 6.25], [4.52, 6.78, 7.55], [6.75, 9.01, 6.44], [11.81, 3.25, 7.19], [1.0, 7.62, 12.49], [4.98, 6.41, 2.26], [13.72, 1.68, 10.29], [4.84, 0.87, 13.74], [8.47, 6.96, 0.11], [12.03, 2.98, 2.25], [8.7, 11.66, 7.28], [1.73, 1.65, 4.46], [4.22, 1.41, 3.76], [13.99, 12.43, 4.78], [2.72, 5.4, 3.31], [13.86, 8.34, 5.57], [8.79, 4.17, 4.03], [6.69, 8.73, 0.02], [11.16, 9.79, 11.62], [9.7, 1.75, 7.08], [1.59, 1.51, 6.99], [2.39, 0.92, 12.99], [3.61, 4.41, 7.27], [2.95, 9.9, 3.65], [6.92, 13.31, 8.23], [10.29, 10.33, 14.05], [8.07, 6.25, 7.82], [3.9, 4.62, 12.02], [0.9, 10.02, 7.62], [13.02, 5.31, 10.25], [10.49, 1.82, 12.91], [11.33, 9.0, 8.59], [12.96, 6.02, 4.46], [13.51, 11.94, 0.75], [5.24, 12.88, 0.96], [1.56, 13.06, 0.32], [7.62, 11.36, 11.25], [2.13, 9.44, 1.26]], "Te": [[7.7, 11.15, 13.92], [11.14, 9.43, 5.78], [8.26, 1.2, 9.2], [7.57, 2.76, 5.87], [13.33, 0.81, 7.81], [13.26, 11.72, 12.32], [4.65, 10.23, 7.36], [5.64, 8.97, 2.41], [5.57, 12.81, 10.52], [4.55, 3.95, 4.78], [4.38, 2.77, 9.18], [1.51, 3.5, 12.92], [11.02, 12.39, 1.41], [4.25, 2.85, 1.29], [10.03, 13.6, 5.73], [7.54, 11.0, 4.89], [2.99, 13.04, 2.5], [10.06, 8.44, 1.62], [2.42, 10.41, 9.83], [2.45, 6.49, 10.6], [10.0, 12.14, 10.7], [1.52, 14.14, 10.72], [9.22, 7.64, 11.59], [12.79, 6.51, 12.55], [9.7, 4.25, 13.39], [12.67, 5.47, 1.89], [1.83, 12.32, 6.4], [5.23, 0.1, 6.39], [2.54, 7.46, 5.03], [6.75, 14.12, 2.89], [13.18, 6.9, 8.16], [12.7, 1.56, 0.13], [10.53, 5.46, 5.56], [6.14, 5.85, 9.79], [12.97, 11.42, 8.68], [10.78, 3.89, 9.75]]}}, "density": {"method": "The volume that VASP's r²SCAN+rVV10 gave after the learned potential's quench.", "known_error": "It was about 4% under the measured density in 32 chalcogenide glasses and films.", "g_per_cm3": 5.41}, "thermal_conductivity": {"method": "Calculated by the harmonic theory of Allen and Feldman, in r²SCAN+rVV10 without spin, by our plane-wave PAW DFT code. That relaxed the cell's atoms again at its volume, to 0.003 eV/Å, and found its force constants by perturbation theory, at 300 eV and Γ. They were interpolated to 4×4×4 wavevectors. The long-ranged forces of the Born charges are left out in this cell, where the filled and empty levels at that k-point, which may be a defect's, lie within 0.5 eV, and the levels there are smeared by 0.05 eV. A mode's diffusivity sums its couplings to the others by the heat flux, and we gave that sum's delta function a Gaussian's standard deviation of 0.38 meV, which is four spacings of the lower half of the modes. The modes have Bose–Einstein statistics, and the structure is frozen at every temperature. Anharmonicity, the long free paths of sound waves, any electrons' heat and a film's interfaces are left out.", "known_error": "It usually reads low, and it failed its check on changes. For about 35 chalcogenide glasses and films at room temperature, it gave a median of about 0.75 of the measured value, and 0.6 to 1.15 for eight in ten. Most bulk selenides read about 0.7, as did Ge₂Sb₂Te₅, the best-measured film, while one laboratory's films and two Te-rich glasses mostly read high. It followed the changes among bulk Ge–Ga–Se glasses, but among like tellurides it did worse than assuming none. Other temperatures are unchecked, and many such glasses soften or crystallise below 600 K.", "at_300_k_w_per_m_k": 0.174, "along_x_y_and_z_at_300_k_w_per_m_k": [0.188, 0.166, 0.167], "by_temperature_w_per_m_k": {"100 K": 0.159, "150 K": 0.168, "200 K": 0.171, "250 K": 0.173, "300 K": 0.174, "400 K": 0.175, "500 K": 0.175, "600 K": 0.175}}, "run_times": ["r²SCAN+rVV10 relaxation, perturbation theory and Allen–Feldman sums in our DFT code (100 atoms): 1,010 s on 16 vCPUs (AMD EPYC)."]}